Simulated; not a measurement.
{"formula": "Sr2GaGe", "space_group": "Amm2", "property": "relaxed structure and formation energy", "method": {"name": "r²SCAN", "program": "dft", "known_error": "On alloys and other crystals with few anions or none in our tests, it missed measured formation enthalpies by 0.05 eV per atom and volumes by 1.5% on average. Its competing phases and elements may have used any of our builds. Put on one zero, their energies agreed within 0.13 meV per atom in nine of ten, but about one magnetic run in fifty ended in another state."}, "notes": ["A learned potential took the relaxation's first steps, and DFT finished it. No distortion of lower symmetry was looked for, except any that an order of spins or orbitals brings, so the crystal may be unstable against one.", "The hull is built from a list of measured and predicted phases of these elements, in the same method. Most of those were relaxed by a learned potential and then loosely by DFT, which in a few left the potential's cell as it was.", "The states at the Fermi level are averaged over about 0.1 eV.", "A label such as Sr1 counts that element's sites, in the structure's order.", "The formation energy is relative to fcc Sr (ferromagnetic in r²SCAN, unlike the real metal; the moments lower that metal by about 8 meV per Sr atom), α-Ga and diamond Ge.", "Our list of phases has no other structure of this formula, so none was compared."], "values": {"formation_energy_eV_per_atom": -0.646, "energy_above_hull_meV_per_atom": 15, "cohesive_energy_eV_per_atom": 3.22, "band_gap_eV": 0.0, "states_at_fermi_level_per_eV_per_atom": 0.34, "unenhanced_sommerfeld_coefficient_mJ_per_K2_per_mol_of_atoms": 0.8, "density_g_per_cm3": 4.42, "volume_Å3_per_atom": 29.86, "magnetic_order": "none", "dimensions_of_bonding": 3, "is_polar": true, "nearest_neighbours_Å": {"Ga–Ge": 2.64, "Sr–Ge": 3.3, "Sr–Ga": 3.31}, "neighbours": {"Sr1": "4 Ge at 3.30 Å, 3 Ga (2 at 3.36 and 1 at 3.51 Å) and 6 Sr (2 at 3.93 and 4 at 4.12 Å)", "Sr2": "4 Ga at 3.31 Å, 3 Ge (2 at 3.40 and 1 at 3.46 Å) and 6 Sr (2 at 3.93 and 4 at 4.12 Å)", "Ga": "2 Ge at 2.64 Å (108° apart) and 7 Sr (4 at 3.31, 2 at 3.36 and 1 at 3.51 Å)", "Ge": "2 Ga at 2.64 Å (108° apart) and 7 Sr (4 at 3.30, 2 at 3.40 and 1 at 3.46 Å)"}, "lowest_mixture_of_other_formulas": [{"formula": "Sr3Ga2Ge2", "space_group": "Immm", "share_of_atoms": 0.438, "formation_energy_eV_per_atom": -0.697, "structure_is_by_analogy": true}, {"formula": "Sr2Ge", "space_group": "Pnma", "share_of_atoms": 0.375, "formation_energy_eV_per_atom": -0.649, "structure_is_from": "the Materials Project"}, {"formula": "SrGa2", "space_group": "P6/mmm", "share_of_atoms": 0.188, "formation_energy_eV_per_atom": -0.602, "structure_is_from": "the Materials Project"}], "energy_above_that_mixture_meV_per_atom": 15}, "structure": {"cell": {"a": 4.288, "b": 4.718, "c": 11.808}, "sites": [["Sr", "2a", 0, 0, 0], ["Sr", "2b", 0.5, 0, 0.2788], ["Ga", "2a", 0, 0, 0.7025], ["Ge", "2b", 0.5, 0, 0.5718]], "relaxed_in": "r²SCAN", "before_relaxation": {"source": "a calculated one from the Open Quantum Materials Database", "space_group": "Amm2", "cell": {"a": 4.336, "b": 4.733, "c": 11.829}, "sites": [["Sr", "2a", 0, 0, 0], ["Sr", "2b", 0.5, 0, 0.2803], ["Ga", "2a", 0, 0, 0.7053], ["Ge", "2b", 0.5, 0, 0.5709]]}}, "notes_on_the_results": {"notes": ["The relaxed crystal is itself among the listed phases, one built by analogy with a form of Sr₂GaSi.", "No moments survive from a start with parallel spins."]}, "run_times": {"relaxation_and_ground_state": ["The learned potential PET-MAD, first guess at the structure, which DFT may not use (4 atoms): 11 s on 4 vCPUs (AMD EPYC).", "r²SCAN single point, 3 runs (4 atoms): from 7 s (256 k-points, light settings) to 17 s (80 k-points, spin-polarised) on 4 vCPUs (AMD EPYC), summing to 36 s.", "r²SCAN relaxation (4 atoms, 336 k-points, 5 steps): 23 s on 4 vCPUs (AMD EPYC).", "r²SCAN relaxation (4 atoms, 1,760 k-points, 4 steps): 19 s on 16 vCPUs (AMD EPYC).", "r²SCAN single point with band energies (4 atoms, 420 k-points, bands at 304 k-points): 22 s on 4 vCPUs (AMD EPYC).", "Together these used 11 vCPU-minutes."]}}